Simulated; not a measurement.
{"formula": "Ge4SeS3", "space_group": "Pm", "property": "spontaneous polarisation and its reversal", "method": {"name": "r²SCAN+rVV10, with a search for a non-polar structure from which the Berry phase could be followed, at 0 K", "program": "The DFT code, with our own scripts for that search", "known_error": "The error of these figures isn't known, since our tests against measurement counted no such run."}, "notes": ["Of three far references that were found, DFT was given only the one that a learned potential, PET-OMat, chose after relaxing each itself. No value here is the potential's.", "The search can miss a real ferroelectric, as in our tests it did NaNO₂, which reverses by turning its groups."], "caution": "Some of these results are doubtful; see the notes after them.", "structure": {"cell": {"a": 4.626, "b": 3.655, "c": 10.96, "beta": 90.07}, "sites": [["Ge", "1a", 0, 0, 0], ["Ge", "1a", 0.4955, 0, 0.3824], ["Ge", "1b", -0.0785, 0.5, 0.4843], ["Ge", "1b", 0.4126, 0.5, 0.8984], ["Se", "1a", 0.7201, 0, 0.8028], ["S", "1a", 0.2169, 0, 0.5641], ["S", "1b", 0.1998, 0.5, 0.3031], ["S", "1b", 0.6994, 0.5, 0.0768]], "relaxed_in": "r²SCAN+rVV10", "starting_structure": "a calculated one from the Open Quantum Materials Database"}, "values": {"spontaneous_polarisation_μC_per_cm2": null, "switching_barrier_upper_bound_meV_per_atom": null, "polar_well_depth_upper_bound_meV_per_atom": null, "ideal_switching_field_upper_bound_MV_per_cm": null}, "ground_state": {"method": "r²SCAN+rVV10", "program": "dft", "energy_above_hull_meV_per_atom": 74, "magnetic_order": "none"}, "notes_on_the_results": {"notes": ["This run failed a check, so its figures are only in these notes, as calculated, and aren't given as values. The non-polar structure that was found is so distant that, without a firm path to it, it says little of the polar well.", "No polarisation or barrier is given. The reference is a non-polar structure halfway to the reversed crystal, but it has no gap, or one under 0.15 eV, in r²SCAN+rVV10 (whose gaps are usually too narrow). Each atom is taken straight to a nearby place of its kind in the reversed copy, so routes on which a group turns far, and most on which layers slide, aren't tried.", "Relaxed with its symmetry held, the reference has space group P2/m, and came out 41.9 meV per atom above the crystal.", "With its own axes and origin, it has a = 3.894 Å, b = 3.826 Å, c = 10.899 Å and beta = 90.4°, with Ge at 1a (0, 0, 0), Ge at 1c (0, 0, 0.5), Ge at 2n (0.4584, 0.5, 0.2558), Se at 1e (0.5, 0.5, 0), S at 1h (0.5, 0.5, 0.5) and S at 2m (0.028, 0, 0.2524).", "The search found only far references, which take a large shear, or a shift of over 1.2 Å for some atom or 0.56 Å as a root mean square. A real crystal may well not switch by so long a route.", "The remaining notes are on the crystal's structure and ground state.", "The crystal's relaxation moved far from the starting structure.", "At its size, the gap in r²SCAN+rVV10 is typically 20 to 40% too narrow, by our tests, and can be under half the real one."]}, "run_times": {"this_property": ["The learned potential PET-OMat, screening of polarisation-switching paths (8 atoms, 3 paths): 24 s on 4 vCPUs (AMD EPYC).", "r²SCAN+rVV10 relaxation, 3 runs (8 atoms): from 10 s (120 k-points, 6 steps) to 17 s (240 k-points, 7 steps) on 16 vCPUs (AMD EPYC), summing to 43 s.", "r²SCAN+rVV10 single point with band energies, 3 runs (8 atoms, 128 k-points): from 5 s (bands at 29 k-points) to 11 s (bands at 370 k-points) on 16 vCPUs (AMD EPYC), summing to 23 s.", "Together these used 19 vCPU-minutes."]}}